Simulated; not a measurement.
{"formula": "CaIn2HfO6", "space_group": "R3", "property": "surface energy and band edges", "of": {"face": "(1 0 -1 1)", "terminations": ["Ca, with O at 0.45 Å beneath it as cut", "O, with In at 0.42 Å beneath it as cut"]}, "method": {"name": "r²SCAN on a slab", "program": "dft"}, "notes": ["The cut breaks 10.5 Ca–O (2.27 to 2.45 Å) and 10.5 In–O (2.11 to 2.29 Å) bonds per nm², for the two new faces together.", "The slab's two sides differ, so its energy and stress are their means, and any pair of numbers is in the order of the terminations.", "The slab is bare and stoichiometric. A learned potential (PET-OMat) chose its cut.", "The values leave out spin–orbit coupling.", "The remaining notes are on the crystal's structure and ground state.", "The gap in r²SCAN is typically 20 to 30% too narrow, by our tests."], "caution": "Some of these results are doubtful; see the notes after them.", "structure": {"cell": {"a": 5.548, "c": 14.742}, "sites": [["Ca", "3a", 0, 0, 0], ["In", "3a", 0, 0, 0.2171], ["In", "3a", 0, 0, 0.7197], ["Hf", "3a", 0, 0, 0.5096], ["O", "9b", 0.0146, 0.3564, 0.7832], ["O", "9b", 0.0657, 0.6916, 0.2761]], "relaxed_in": "r²SCAN", "starting_structure": "a calculated one from the Alexandria database", "slab": {"atoms": 50, "thickness_A": 22.8, "surface_cell": {"a": 5.55, "b": 5.87, "gamma": 118.2}}}, "values": {"mean_surface_energy_J_per_m2": null, "ionisation_energy_eV": null, "electron_affinity_eV": null}, "ground_state": {"method": "r²SCAN", "program": "dft", "energy_above_hull_meV_per_atom": 67, "magnetic_order": "none"}, "notes_on_the_results": {"notes": ["As cut, the slab has an electric field inside, from a polar cut or from charge that passes between its sides, and it wasn't relaxed. Another termination of this face needn't have one. Such a field tilts a slab's levels, and makes its energy depend on its thickness. So its figures are unreliable, and none is given as a value."], "on_the_method": {"known_error": "None applies, since it gives no value."}}, "run_times": {"this_property": ["The learned potential PET-OMat, first guess at the structure, which DFT may not use (10 atoms): 7 s on 4 vCPUs (Intel Xeon).", "The learned potential PET-OMat, screening and relaxations of candidate slabs, 4 runs (at most 128 atoms): from 82 s (1 face) to 5.5 min (14 faces) on 16 vCPUs, summing to 11 min.", "r²SCAN single point, 15 runs: from 9 s (40 atoms, 6 k-points, cell with vacuum) to 3.3 min (50 atoms, 100 k-points, cell with vacuum) on 16 vCPUs, summing to 13 min.", "r²SCAN single point, 5 runs: from 19 s (10 atoms, 96 k-points) to 36 s (30 atoms, 9 k-points, cell with vacuum) on 4 vCPUs (Intel Xeon), summing to 2.0 min.", "r²SCAN relaxation in a fixed cell, 4 runs (cell with vacuum): from 16 s (40 atoms, 6 k-points, 7 steps) to 31 s (60 atoms, 6 k-points, 6 steps) on 16 vCPUs, summing to 92 s.", "r²SCAN single point with band energies, 2 runs (cell with vacuum): 63 s (50 atoms, 16 k-points, bands at 38 k-points) and 64 s (60 atoms, 12 k-points, bands at 29 k-points) on 16 vCPUs (AMD EPYC).", "r²SCAN single point with band energies, 2 runs (10 atoms, bands at 1 k-point): 9 s (50 k-points) and 11 s (4×4×4 k-mesh) on 4 vCPUs (Intel Xeon).", "HSE06 single point with band energies (10 atoms, 50 k-points, bands at 2 k-points): 27 s on 16 vCPUs (Intel Xeon).", "HSE06 single point, 2 runs (cell with vacuum): 59 s (40 atoms, 6 k-points) and 97 s (30 atoms, 9 k-points) on 16 vCPUs.", "Together these used 8.2 vCPU-hours.", "These runs were for 5 cuts of its faces together."]}}